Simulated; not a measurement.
{"formula": "MgPdCuAl", "space_group": "F-43m", "property": "optical response and colour of a metal", "method": {"name": "r²SCAN", "program": "dft", "known_error": "In our tests on 21 metals, its reflectance near 633 nm missed the measured one by 4 percentage points in the median, but by 19 to 28 in copper, TiN and AuAl₂, and in an earlier test by 38 in VN."}, "notes": ["The spectrum is that of independent particles, without local fields or spin–orbit coupling. The free electrons' damping isn't calculated, but taken as 0.1 eV. The transitions between bands are smeared by 0.1 eV, and their lifetimes, which would smooth peaks and dips, are left out.", "A reflectance is a flat surface's at normal incidence, and the colour is that of its mirror reflection in daylight. They and ε are means over polarisations. The film is free-standing and has that mean ε, and the sunlight is AM1.5G. The sphere is far smaller than the wavelength, and a value for a range is a mean over photon energy. The dip is the lowest clear local minimum from 390 to 750 nm, and its place is only rough.", "r²SCAN puts the filled d bands of Cu too high, so any transitions from them begin too low, in a true metal by some tenths of an eV.", "The lowest plasmon is taken as the first energy at which ε₁ rises through zero with an ε₂ under 2, or under 5 if that zero is sharp. The strongest peak of energy loss can lie far higher."], "values": {"unscreened_plasma_energy_of_free_electrons_eV": 8.26, "lowest_plasmon_eV": 2.32, "interband_onset_eV": null, "width_of_clear_window_above_plasmon_eV": 0.0, "reflectance_percent": {"450 nm": 45, "550 nm": 37, "633 nm": 77, "650 nm": 81}, "permittivity_at_633_nm": {"ε1": -7.6, "ε2": 3.4}, "dip_in_reflectance": {"wavelength_nm": 520, "reflectance_percent": 27}, "interband_ε2": {"0.5 eV": 34, "0.75 eV": 9.9, "1 eV": 4.0, "1.25 eV": 1.9, "1.5 eV": 1.2, "2 eV": 2.6, "3 eV": 14, "5 eV": 5.8}, "plasmonic_quality_−ε1/ε2_at_633_nm": 2.2, "colour_CIELAB": {"L*": 73, "a*": 31, "b*": 3, "C*": 31}, "sunlight_absorbed_by_an_opaque_piece_percent": 24, "daylight_through_a_10_nm_film_percent": 60, "absorption_of_a_small_sphere_in_water_um2_per_um3": {"400 to 700 nm": 26, "700 to 1350 nm": 1.3}, "mean_interband_ε2_from_800_to_2500_nm": 7.7}, "structure": {"cell": {"a": 6.128}, "sites": [["Mg", "4a", 0, 0, 0], ["Pd", "4c", 0.25, 0.25, 0.25], ["Cu", "4d", 0.75, 0.75, 0.75], ["Al", "4b", 0.5, 0.5, 0.5]], "relaxed_in": "r²SCAN", "starting_structure": "a calculated one from the Open Quantum Materials Database"}, "ground_state": {"method": "r²SCAN", "program": "dft", "energy_above_hull_meV_per_atom": 35, "magnetic_order": "none"}, "notes_on_the_results": {"notes": ["With the transitions between bands, the lowest plasmon lies at 2.32 eV, where the mean ε₁ rises through zero and ε₂, with the free electrons' part, is 4.8. With such a loss a zero counts only if its width is under a fifth of its energy, and this one's width is 0.43 eV.", "Up to 8 eV, the mean ε₂ of the transitions between bands has a local peak of 14 at 3.0 eV. It is already over 1 at 0.3 eV, the lowest energy that is looked at, so no onset is given. It is over 1 at the plasmon, so no clear window, in which it would stay under 1, opens there.", "Between 0.5 and 5 eV, a small sphere of it in water absorbs with its most prominent peak at 2.14 eV, where its cross-section for each volume is 59 μm² per μm³ and ε is −3.7 + 3.9i. By 5 eV that cross-section has risen further, to 80. The sphere's plasmon needs ε₁ near −3.5 and a small ε₂."]}, "run_times": {"this_property": ["r²SCAN single point with independent-particle optics (4 atoms, 1,024 k-points, 50 bands, k·p interpolation between the k-points): 19 s on 4 vCPUs (AMD EPYC)."]}}